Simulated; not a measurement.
{"formula": "ScPtZn4", "space_group": "Pmma", "property": "orbital make-up of the electronic states", "method": {"name": "r²SCAN, with Löwdin's projections of the states", "program": "our DFT code", "known_error": "In our tests on 61 crystals, our DFT code and VASP agreed within 0.05 eV on a centre and 1 point on a share nine times in ten, but another choice of orbitals often changes a share by 10 to 60% of itself, and typically moves a centre by 0.1 eV, or by 0.3 for an early metal's d and 0.7 for a metal's p."}, "notes": ["Our DFT code projects the states on free atoms' orbitals, made orthogonal by Löwdin's method, and our own script averages over energy, so counts and shares are approximate.", "A shell's centre is the mean energy of the middle 80% of its filled states, over all its element's atoms, and its marks are the means around their 10% and 90% points. Its count includes its share of the bonds, so a formally empty shell has one too.", "In our tests against measurement (in arXiv:1505.05245 and arXiv:2007.11150), r²SCAN put the d states of Zn and Cd 1.6 to 3.2 eV too high.", "Energies are from the Fermi level, and states are counted down to −12 eV, or −17 for Sc 3d and Zn 3d. A shell may have gaps between its marks, so its centre is a mean and needn't be a level. Weight in a distant band can pull a mark far out, and the centre too.", "Densities of states are of both spins, and are converged to about 5%, except beside narrow peaks and in dips. Those at the Fermi level are averaged over about 0.1 eV, so beside a steep edge they take in its tail.", "The d shell of Sc is wide enough to take in part of the neighbours' states, so its weight in the filled states and at the Fermi level can be too high.", "These states are calculated without spin–orbit coupling, which would split Pt 5d."], "caution": "Some of these results are doubtful; see the notes after them.", "structure": {"cell": {"a": 7.885, "b": 3.714, "c": 6.72}, "sites": [["Sc", "2e", 0.25, 0, 0.3886], ["Pt", "2e", 0.25, 0, 0.7813], ["Zn", "2a", 0, 0, 0], ["Zn", "2f", 0.25, 0.5, 0.066], ["Zn", "4j", 0.0362, 0.5, 0.6861]], "relaxed_in": "r²SCAN", "starting_structure": "a guess, made by putting other elements into a known structure and scaling its cell"}, "values": {"filled_shells": {"Sc 3d": {"electrons_per_atom": 2.1, "centre_eV": -1.88, "lower_mark_eV": -5.5, "upper_mark_eV": -0.3}, "Pt 5d": {"electrons_per_atom": 9.3, "centre_eV": -3.81, "lower_mark_eV": -6.2, "upper_mark_eV": -2.4}, "Zn 3d": {"electrons_per_atom": 10.0, "centre_eV": -7.45, "lower_mark_eV": -8.0, "upper_mark_eV": -6.9}}, "states_at_the_fermi_level_per_eV_per_atom": 0.4, "mean_states_per_eV_per_atom_in_ranges_from_the_fermi_level": {"−1.5 to 0 eV": 0.39, "−0.3 to 0 eV": 0.36, "0 to 0.3 eV": 0.45, "0 to 1.5 eV": 0.38}, "shares_at_the_fermi_level_percent": {"Sc 3d": 37, "Pt 5d": 7, "Zn 3d": 1, "the rest": 54}, "states_at_the_fermi_level_per_eV_per_atom_of_its_element": {"Sc 3d": 0.89, "Pt 5d": 0.18, "Zn 3d": 0.008}}, "ground_state": {"method": "r²SCAN", "program": "our DFT code", "energy_above_hull_meV_per_atom": 84, "magnetic_order": "none"}, "notes_on_the_results": {"notes": ["Within 1.5 eV of the Fermi level the density of states, per eV and atom and averaged over about 0.1 eV, is highest (0.72) at the upper end of that range. Within 1.5 eV of the Fermi level it is lowest (0.24) at +1.15 eV.", "The rest of the states lies in shells that aren't named, such as most elements' outer s, or in no orbital, as between the atoms. At the Fermi level it is so large that the named shells are a poor description. Most metals' empty p shells aren't projected on, so their neighbours' counts and shares take in part of that weight."]}, "run_times": {"this_property": ["Our DFT code, r²SCAN single point with density of states (12 atoms, 300 k-points, 1,620-point k-mesh for the density of states): 20 s on 16 vCPUs (AMD EPYC)."]}}